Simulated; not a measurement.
{"formula": "CrCoB3", "space_group": "Cmcm", "property": "Bader charges", "method": {"name": "r²SCAN, with Bader's analysis of the density", "program": "our DFT code", "known_error": "In our tests on over 100 crystals, our DFT code's and VASP's mean charges of an element differed by 0.01 e in the median, and by about 0.3 e at most, in perchlorates, where our DFT code's match a calculation with all the electrons."}, "notes": ["Sites are numbered by element in the order of the structure's list, and are given only where an element's atoms differ by 0.05 e or more.", "A Bader charge is not an oxidation state: in a salt it's usually smaller, and in an alloy it also counts how the atoms share the space.", "Our own script averages the atoms' charges, and gives any maximum of the density on a bond between two like atoms of a non-metal or metalloid to those atoms.", "Electrons between the atoms, as in an electride, count as an atom's unless the density has a maximum there.", "The remaining notes are on the crystal's structure and ground state.", "r²SCAN puts the magnetic metals Cr, Fe and Co too low in energy beside many of their compounds, so one that has been made can seem unstable, most of all where that element is among its competing phases.", "r²SCAN can give a metal moments that are too large, or that the real one lacks, and can choose the wrong order."], "structure": {"cell": {"a": 2.961, "b": 17.346, "c": 2.988}, "sites": [["Cr", "4c", 0, 0.0739, 0.25], ["Co", "4c", 0, 0.7958, 0.25], ["B", "4c", 0, 0.3761, 0.25], ["B", "4c", 0, 0.4751, 0.25], ["B", "4c", 0, 0.6785, 0.25]], "relaxed_in": "r²SCAN", "starting_structure": "a calculated one, made by putting other elements into a structure from the Materials Project or the Crystallography Open Database and relaxing it with the learned potential PET-OMat"}, "values": {"mean_charges_e": {"Cr": 1.13, "Co": 0.26, "B": -0.46}, "charges_of_unlike_sites_e": {"B1": -0.5, "B2": -0.6, "B3": -0.29}, "mean_basin_volumes_Å3": {"Cr": 8.0, "Co": 9.0, "B": 7.1}}, "ground_state": {"method": "r²SCAN", "program": "our DFT code", "energy_above_hull_meV_per_atom": 6, "magnetic_order": "antiferromagnetic"}, "run_times": {"this_property": ["Our DFT code, r²SCAN single point with Bader charges (20 atoms, 616 k-points, spin-polarised): 1.9 min on 16 vCPUs (AMD EPYC)."]}}